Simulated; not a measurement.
{"formula": "CuMnCrS4", "space_group": "Imma", "property": "relaxed structure and formation energy", "method": {"name": "r²SCAN", "program": "dft", "known_error": "On magnetic metals in our tests, it missed measured formation enthalpies by 0.08 eV per atom and volumes by 2% on average. Its competing phases and elements may have used any of our builds. Put on one zero, their energies agreed within 0.13 meV per atom in nine of ten, but about one magnetic run in fifty ended in another state."}, "notes": ["A learned potential took the relaxation's first steps, and DFT finished it. No distortion of lower symmetry was looked for, except any that an order of spins or orbitals brings, so the crystal may be unstable against one.", "The hull is built from a list of measured and predicted phases of these elements, in the same method. Most of those were relaxed by a learned potential and then loosely by DFT, which in a few left the potential's cell as it was.", "In our tests the cohesive energies of 22 transition metals missed by 0.4 eV per atom on average, and a compound carries its elements' errors in proportion.", "The states at the Fermi level are averaged over about 0.1 eV.", "A label such as S1 counts that element's sites, in the structure's order.", "Our list of phases has no other structure of this formula, so none was compared.", "Without a U, r²SCAN can turn an insulating sulfide or selenide with moments into a metal, as r²SCAN did GaV₄S₈ in our tests, though most such metals had no gap in HSE06 either.", "r²SCAN can give a metal moments that are too large, or that the real one lacks, and can choose the wrong order."], "values": {"formation_energy_eV_per_atom": -0.863, "energy_above_hull_meV_per_atom": 0, "cohesive_energy_eV_per_atom": 4.07, "band_gap_eV": 0.0, "states_at_fermi_level_per_eV_per_atom": 0.19, "unenhanced_sommerfeld_coefficient_mJ_per_K2_per_mol_of_atoms": 0.46, "density_g_per_cm3": 4.16, "volume_Å3_per_atom": 17.02, "magnetic_order": "ferromagnetic", "kind_of_order_is_decided_in_this_method": true, "net_moment_μB_per_formula_unit": 6.0, "dimensions_of_bonding": 3, "is_polar": false, "nearest_neighbours_Å": {"Cu–S": 2.26, "Mn–S": 2.37, "Cr–S": 2.39}, "neighbours": {"Cu": "4 S (2 at 2.26 and 2 at 2.27 Å) [CuS₄ tetrahedron]", "Mn": "6 S (2 at 2.37 and 4 at 2.39 Å) [MnS₆ octahedron, angles 86 to 94°]", "Cr": "6 S (4 at 2.39 and 2 at 2.40 Å) [CrS₆ octahedron, angles 86 to 94°]", "S1": "1 Cu at 2.27 Å, 2 Mn at 2.39 Å and 1 Cr at 2.40 Å", "S2": "1 Cu at 2.26 Å, 1 Mn at 2.37 Å and 2 Cr at 2.39 Å"}, "shortest_distances_of_other_pairs_Å": {"Mn–Cr": 3.48, "Cr–Cr": 3.48, "Mn–Mn": 3.49}, "lowest_mixture_of_other_formulas": [{"formula": "Cu2MnCr3S8", "space_group": "Pmna", "share_of_atoms": 0.667, "formation_energy_eV_per_atom": -0.882, "structure_is_by_analogy": true}, {"formula": "CuMn2S4", "space_group": "Fd-3m", "share_of_atoms": 0.333, "formation_energy_eV_per_atom": -0.788, "structure_is_by_analogy": true}], "energy_above_that_mixture_meV_per_atom": -12}, "structure": {"cell": {"a": 6.982, "b": 6.958, "c": 9.808}, "sites": [["Cu", "4e", 0, 0.25, 0.6218], ["Mn", "4c", 0.25, 0.25, 0.25], ["Cr", "4a", 0, 0, 0], ["S", "8h", 0, 0.0161, 0.2442], ["S", "8i", 0.2339, 0.25, 0.0091]], "relaxed_in": "r²SCAN", "before_relaxation": {"source": "a calculated one from the Alexandria database", "space_group": "Imma", "cell": {"a": 6.943, "b": 6.975, "c": 9.824}, "sites": [["Cu", "4e", 0, 0.25, 0.6229], ["Mn", "4c", 0.25, 0.25, 0.25], ["Cr", "4a", 0, 0, 0], ["S", "8h", 0, 0.0181, 0.2433], ["S", "8i", 0.2334, 0.25, 0.0102]]}}, "notes_on_the_results": {"notes": ["Through its 4 S, Cu shares corners with 6 Mn and 6 Cr. Through its 6 S, Mn shares edges with 2 Mn and 4 Cr, and corners with 6 Cu. Through its 6 S, Cr shares edges with 4 Mn and 2 Cr, and corners with 6 Cu.", "The formation energy is relative to fcc Cu, antiferromagnetic δ-Mn (lower in r²SCAN than its usual form), antiferromagnetic bcc Cr and orthorhombic S₈.", "The relaxed crystal is itself among the listed phases, one from Alexandria.", "It has no gap, as the valence and conduction bands overlap, by at least 0.32 eV."]}, "run_times": {"relaxation_and_ground_state": ["The learned potential PET-OMat, first guess at the structure, which DFT may not use (14 atoms): 12 s on 4 vCPUs (AMD EPYC).", "r²SCAN single point (14 atoms, 48 k-points, spin-polarised): 15 s on 4 vCPUs (AMD EPYC).", "r²SCAN single point, 16 runs (spin-polarised): from 9 s (14 atoms, 192 k-points, light settings) to 43 s (28 atoms, 96 k-points, light settings) on 16 vCPUs (AMD EPYC), summing to 6.7 min.", "r²SCAN relaxation, 2 runs (spin-polarised, 5 steps): 24 s (14 atoms, 192 k-points) and 87 s (28 atoms, 81 k-points) on 16 vCPUs (AMD EPYC).", "r²SCAN single point with band energies, 2 runs (14 atoms, 384 k-points, spin-polarised): 21 s (bands at 18 k-points) and 37 s (bands at 176 k-points) on 16 vCPUs (AMD EPYC).", "Together these used 2.6 vCPU-hours."]}}